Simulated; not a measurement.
{"formula": "Mg2Pd5Zn", "space_group": "Pbam", "property": "optical response and colour of a metal", "method": {"name": "r²SCAN", "program": "dft", "known_error": "In our tests on 21 metals, its reflectance near 633 nm missed the measured one by 4 percentage points in the median, but by 19 to 28 in copper, TiN and AuAl₂, and in an earlier test by 38 in VN."}, "notes": ["The spectrum is that of independent particles, without local fields or spin–orbit coupling. The free electrons' damping isn't calculated, but taken as 0.1 eV. The transitions between bands are smeared by 0.1 eV, and their lifetimes, which would smooth peaks and dips, are left out.", "A reflectance is a flat surface's at normal incidence, and the colour is that of its mirror reflection in daylight. They and ε are means over polarisations. The film is free-standing and has that mean ε, and the sunlight is AM1.5G. The sphere is far smaller than the wavelength, and a value for a range is a mean over photon energy.", "The lowest plasmon is taken as the first energy at which ε₁ rises through zero with an ε₂ under 2, or under 5 if that zero is sharp."], "values": {"unscreened_plasma_energy_of_free_electrons_eV": 4.42, "least_unscreened_plasma_energy_over_polarisations_eV": 3.85, "polarisation_of_plasmon_and_onset": "along c", "lowest_plasmon_eV": null, "interband_onset_eV": null, "reflectance_percent": {"450 nm": 57, "550 nm": 60, "633 nm": 64, "650 nm": 65}, "permittivity_at_633_nm": {"ε1": -9.1, "ε2": 18}, "interband_ε2": {"0.5 eV": 81, "0.75 eV": 41, "1 eV": 33, "1.25 eV": 28, "1.5 eV": 32, "2 eV": 17, "3 eV": 9.7, "5 eV": 4.7}, "plasmonic_quality_−ε1/ε2_at_633_nm": 0.52, "colour_CIELAB": {"L*": 82, "a*": 1, "b*": 3, "C*": 3}, "sunlight_absorbed_by_an_opaque_piece_percent": 35, "daylight_through_a_10_nm_film_percent": 27, "width_of_hyperbolic_range_eV": 0.0, "absorption_of_a_small_sphere_in_water_um2_per_um3": {"400 to 700 nm": 19, "700 to 1350 nm": 4.6}, "mean_interband_ε2_from_800_to_2500_nm": 39}, "structure": {"cell": {"a": 5.417, "b": 10.578, "c": 4.164}, "sites": [["Mg", "4g", 0.1687, 0.1379, 0], ["Pd", "2b", 0, 0, 0.5], ["Pd", "4g", 0.1786, 0.3914, 0], ["Pd", "4h", 0.0944, 0.7404, 0.5], ["Zn", "2d", 0, 0.5, 0.5]], "relaxed_in": "r²SCAN", "starting_structure": "a calculated one from the Alexandria database"}, "ground_state": {"method": "r²SCAN", "program": "dft", "energy_above_hull_meV_per_atom": 0, "magnetic_order": "none"}, "notes_on_the_results": {"notes": ["The free electrons' plasma energy is 4.42 eV (4.5 along a, 3.8 along b and 4.8 along c). The plasmon is given for light polarised along c, where the crystal conducts best. That polarisation's ε₁ first rises through zero at 1.16 eV, but with an ε₂ of 25 that is too damped to count as a plasmon. That polarisation has no plasmon up to 24 eV.", "For light polarised along c, the ε₂ of the transitions between bands is already over 1 at 0.3 eV, the lowest energy that is looked at, so no onset is given.", "At 633 nm, depending on the polarisation, it reflects 63% along a, 66% along b and 62% along c, a contrast of 4 points.", "The absorption of a small sphere of it in water has no strong, clear peak between 0.5 and 5 eV, but rises to 91 μm² per μm³ by 5 eV. The sphere's plasmon needs ε₁ near −3.5 and a small ε₂.", "From 1.16 eV to 1.38 eV, ε₁ is negative for one polarisation and positive for another, and that is the widest of several such stretches. But to count as hyperbolic it has to be larger in size than ε₂ in both, and no such range is 0.05 eV wide. Within that stretch it comes nearest at 1.28 eV, where ε is −9.2 + 28i along a, −4.9 + 31i along b and 5.0 + 31i along c."]}, "run_times": {"this_property": ["r²SCAN single point with independent-particle optics (16 atoms, 252 k-points, 126-point k-mesh for the optics, 247 bands, k·p interpolation between the k-points): 4.7 min on 4 vCPUs (Intel Xeon)."]}}